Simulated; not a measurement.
{"material": "amorphous SiO₂/largely crystalline HfO₂ with an oxide layer of 75% Ti and 25% Eu", "family": "dipole layers between amorphous silica and largely crystalline hafnia", "design": {"dopant": "Eu", "codopant": "Ti", "share": 75}, "added_cations_1e14_per_cm2": {"Eu": 1.81, "Ti": 5.44}, "method": "Learned potentials made this structure. NEP89 quenched the two films, and PET-MAD relaxed them, and then, with every mass set to 25 u, melted the middle of the stack at 5000 K, held it at 3200 K for 4.5 ps, cooled it to 1400 K in 9 ps and then to 100 K, and relaxed it. r²SCAN in VASP at 420 eV (PAW, Γ point, dipole correction) then relaxed it for up to 12 steps, towards 0.12 eV/Å. Atoms tagged 0 stayed where the potentials put them, and those tagged 2 moved as one body. A threshold shift is the vacuum step of a blank, which is the same stack with a layer of HfO₂, less this stack's. The learned potential is poor for open 4f shells, so it melted Y in place of Eu, and only the DFT relaxation tells the two apart. There Eu is trivalent, with its 4f electrons held in the core, so their levels are left out of the gap. Our DFT code has no PAW file of Eu, Gd or Yb with 4f in the core, so VASP calculated these cells. The undoped ones are our DFT code's.", "check_against_measurements": "This method missed its check: for six elements, differences between mean shifts were 0.32 V off, where 0.25 was allowed and predicting no change gives 0.44. That supports a large change's direction, and not its size. The other quantities are unchecked. No measured shift was compared for Eu. Measured with Ti alone, in other stacks: about +0.25 V for 1 nm of its oxide (Maeng et al., Applied Physics Letters 96, 082905, 2010).", "limits": "There is no silicon channel, gate metal or fixed charge, and the layer was put at the interface by hand. The potentials have no explicit long-range electrostatics. PET-MAD's energies favour large dipoles more than r²SCAN's do, so it probably exaggerates differences between layers. The slab's free faces can set its gap. The melt's height is fixed by an assumed volume for each oxide, which the added thickness mostly repeats.", "note": "This is one small glass. Its step scatters from glass to glass by 0.6 to 1.2 V, depending on the layer, so only the mean of many is a prediction. A state's shares are of its weight inside VASP's PAW spheres, and another division would give other shares.", "zero_of_the_shifts": "The blank only adds HfO₂ to HfO₂, which should shift nothing, yet its vacuum step lies 0.26 ± 0.05 V from that of the stack with no layer, for an unknown cause. So the zero of these shifts is unsure by about that much, and those from the blank were mostly more negative than the measured ones. This layer's mean shift is negative from the blank and positive from the stack with no layer, so the calculation doesn't show which way it moves a threshold.", "threshold_shift_of_all_cells_V": {"mean": -0.197, "standard_error": 0.057, "cells": 125, "mean_from_the_stack_with_no_layer": 0.061}, "r2SCAN": {"vacuum_step_hafnia_less_silica_eV": -0.907, "slab_gap_eV": 2.958, "highest_filled_state_shares": {"O": 0.93, "Si": 0.0, "Hf": 0.07, "Ti": 0.0, "Eu": 0.0}, "lowest_empty_state_shares": {"O": 0.1, "Si": 0.01, "Hf": 0.01, "Ti": 0.88, "Eu": 0.0}, "threshold_shift_V": -0.917, "largest_force_left_eV_per_angstrom": 0.121, "dopants": {"Eu": {"effective_coordination_number": 4.75, "oxygen_bond_angstrom": 2.299, "share_of_its_oxygens_on_Si": 0.0, "share_of_its_oxygens_on_Hf": 0.91}, "Ti": {"effective_coordination_number": 3.83, "oxygen_bond_angstrom": 1.845, "share_of_its_oxygens_on_Si": 0.36, "share_of_its_oxygens_on_Hf": 0.64}}, "Si_O_Si_bridges": 43, "oxygens_on_one_Si": 10, "O_O_bonds": 0}, "structure_from_the_learned_potentials": {"cell_angstrom": [10.5, 10.5, 29.0], "elements": "O Si O O O O O O Si Si O O O Si O O O Si O O Si O O O Si Si O Si Si Si Si O O O O O O Si Si O Si O Si O O O O O Si Si O O O Si O O O Si O O Si O Si O O Si Si O O O O O Hf O O O Hf O O O O O O O O O Hf O Hf O O O O O O O Hf O O O O O Hf O Hf O O O Hf O Hf Hf Hf O O O Hf O Hf Hf O O O Hf Hf O Hf O Hf O O Hf O O O Hf O Hf Hf Hf O Hf O O O O Ti O Ti Ti O O O O Ti Ti O Eu Ti O O O O O Eu O O", "tags": "11000011000111110101000110110001100010001001010111000100100101010110100021211122221122221212212211122111121222221212111121122122212211111212211111111111111111111111111", "positions_angstrom": [[1.052, 5.234, 11.313], [0.751, 1.184, 9.274], [7.84, 9.416, 5.655], [8.157, 5.403, 7.444], [1.144, 0.239, 5.901], [3.814, 4.537, 5.642], [6.431, 8.796, 10.218], [6.652, 0.89, 9.726], [5.002, 1.686, 6.177], [2.759, 5.348, 6.605], [5.724, 2.92, 5.431], [4.784, 0.987, 14.486], [5.577, 9.784, 12.488], [5.865, 0.647, 13.321], [5.988, 7.147, 12.211], [3.697, 5.852, 11.95], [7.448, 3.324, 8.952], [9.948, 5.178, 11.227], [1.737, 1.59, 8.024], [4.258, 10.204, 9.648], [8.158, 5.497, 5.816], [0.932, 2.723, 5.703], [3.029, 6.828, 6.023], [9.319, 5.074, 9.741], [9.391, 8.13, 11.616], [9.995, 9.21, 8.707], [9.7, 8.473, 10.098], [10.442, 2.521, 11.934], [6.322, 9.556, 6.221], [4.019, 7.942, 6.639], [8.679, 4.283, 8.494], [5.391, 5.814, 9.948], [9.344, 6.559, 11.884], [1.177, 5.092, 6.503], [6.14, 9.698, 7.839], [0.122, 8.522, 5.658], [3.895, 3.33, 12.702], [4.744, 5.787, 8.501], [5.435, 4.437, 5.886], [9.903, 0.354, 8.756], [5.245, 5.87, 11.562], [5.652, 0.36, 5.56], [0.051, 3.935, 6.281], [6.036, 4.555, 12.103], [9.838, 3.474, 7.676], [6.184, 1.952, 12.435], [8.956, 8.503, 7.694], [1.686, 0.233, 10.188], [3.146, 10.376, 10.817], [6.178, 2.322, 9.105], [4.578, 7.365, 8.075], [5.369, 8.294, 5.807], [9.338, 4.465, 5.327], [6.426, 8.619, 11.807], [8.583, 6.984, 5.416], [2.973, 9.179, 6.548], [0.204, 2.31, 10.317], [1.333, 9.26, 6.505], [5.412, 1.902, 7.722], [5.139, 2.948, 10.208], [9.041, 8.372, 6.073], [2.585, 2.584, 15.586], [1.845, 1.586, 6.404], [10.339, 9.098, 12.495], [5.596, 4.886, 7.448], [5.274, 3.136, 11.829], [5.839, 10.031, 9.353], [3.397, 1.702, 5.994], [2.837, 8.962, 11.573], [3.217, 5.222, 8.187], [0.969, 8.95, 8.062], [6.674, 5.241, 5.187], [6.481, 7.65, 23.387], [2.11, 5.118, 14.144], [10.437, 5.912, 23.76], [1.286, 5.982, 19.756], [7.984, 9.524, 18.708], [9.311, 2.652, 19.941], [2.379, 9.408, 23.807], [5.184, 9.4, 23.756], [2.698, 4.153, 21.983], [10.478, 4.164, 21.797], [1.391, 8.768, 18.75], [1.725, 7.607, 13.804], [2.38, 5.902, 23.801], [7.954, 0.654, 21.996], [6.48, 0.651, 23.383], [7.626, 9.404, 23.813], [10.483, 4.285, 19.642], [10.485, 0.655, 21.8], [1.891, 0.044, 13.999], [10.43, 2.415, 23.751], [2.704, 0.653, 21.992], [6.921, 3.819, 18.363], [5.235, 7.645, 21.798], [7.956, 7.658, 22.002], [3.131, 9.394, 17.895], [6.711, 7.809, 18.107], [1.962, 0.584, 17.51], [5.227, 4.15, 21.79], [2.374, 2.407, 23.802], [5.413, 8.786, 15.666], [5.349, 0.564, 19.68], [9.268, 9.182, 20.225], [2.608, 6.719, 15.359], [10.486, 7.669, 21.807], [1.684, 3.652, 18.566], [7.95, 4.159, 21.99], [3.818, 5.902, 22.274], [7.621, 2.404, 23.802], [9.068, 5.908, 22.286], [1.23, 4.156, 23.38], [2.731, 5.491, 18.469], [5.233, 0.646, 21.795], [4.152, 7.448, 17.986], [5.183, 5.896, 23.752], [5.385, 7.643, 19.712], [8.011, 8.824, 12.26], [0.05, 7.692, 19.702], [8.007, 5.965, 18.284], [5.179, 2.403, 23.749], [1.716, 5.967, 16.891], [3.961, 9.4, 19.944], [1.236, 7.658, 23.39], [1.231, 0.657, 23.385], [10.354, 2.292, 16.802], [3.82, 9.403, 22.279], [7.626, 5.901, 23.811], [9.064, 2.408, 22.277], [9.353, 4.449, 17.986], [10.436, 9.416, 23.771], [3.814, 2.404, 22.272], [4.513, 2.388, 20.078], [4.351, 4.326, 17.971], [6.966, 5.853, 16.499], [2.885, 1.726, 13.757], [6.483, 9.337, 20.081], [6.476, 4.152, 23.378], [8.568, 2.263, 18.059], [9.072, 9.408, 22.291], [2.704, 7.656, 21.995], [5.436, 4.203, 19.687], [7.148, 1.039, 19.012], [9.257, 5.95, 20.111], [2.346, 8.607, 16.25], [4.832, 0.157, 17.676], [2.381, 4.68, 12.509], [7.223, 0.286, 14.165], [5.593, 7.319, 16.533], [6.153, 0.297, 16.158], [1.371, 2.796, 12.688], [6.82, 2.046, 16.4], [7.483, 9.907, 16.728], [9.647, 1.293, 12.632], [8.969, 10.349, 13.511], [1.58, 2.358, 17.087], [9.741, 9.966, 14.956], [0.255, 9.729, 16.859], [1.676, 9.094, 12.966], [9.3, 7.741, 18.05], [9.407, 0.358, 18.089], [6.591, 5.953, 19.78], [4.063, 5.852, 20.125], [4.496, 6.053, 15.634], [5.765, 4.022, 16.361], [9.498, 3.847, 12.052], [3.551, 0.956, 11.925]]}, "structure_after_r2SCAN": {"cell_angstrom": [10.5, 10.5, 29.0], "elements": "O Si O O O O O O Si Si O O O Si O O O Si O O Si O O O Si Si O Si Si Si Si O O O O O O Si Si O Si O Si O O O O O Si Si O O O Si O O O Si O O Si O Si O O Si Si O O O O O Hf O O O Hf O O O O O O O O O Hf O Hf O O O O O O O Hf O O O O O Hf O Hf O O O Hf O Hf Hf Hf O O O Hf O Hf Hf O O O Hf Hf O Hf O Hf O O Hf O O O Hf O Hf Hf Hf O Hf O O O O Ti O Ti Ti O O O O Ti Ti O Eu Ti O O O O O Eu O O", "tags": "11000011000111110101000110110001100010001001010111000100100101010110100021211122221122221212212211122111121222221212111121122122212211111212211111111111111111111111111", "positions_angstrom": [[1.146, 5.108, 11.305], [0.794, 1.133, 9.285], [7.84, 9.416, 5.655], [8.157, 5.403, 7.444], [1.144, 0.239, 5.901], [3.814, 4.537, 5.642], [6.533, 8.764, 10.211], [6.716, 0.86, 9.697], [5.002, 1.686, 6.177], [2.759, 5.348, 6.605], [5.724, 2.92, 5.431], [4.896, 0.898, 14.491], [5.686, 9.702, 12.497], [5.994, 0.541, 13.37], [6.098, 7.069, 12.172], [3.8, 5.754, 11.994], [7.448, 3.324, 8.952], [10.037, 5.086, 11.23], [1.737, 1.59, 8.024], [4.323, 10.14, 9.72], [8.158, 5.497, 5.816], [0.932, 2.723, 5.703], [3.029, 6.828, 6.023], [9.352, 5.013, 9.763], [9.518, 8.057, 11.618], [9.995, 9.21, 8.707], [9.759, 8.456, 10.101], [10.549, 2.446, 11.978], [6.322, 9.556, 6.221], [4.019, 7.942, 6.639], [8.679, 4.283, 8.494], [5.414, 5.775, 9.935], [9.476, 6.487, 11.877], [1.177, 5.092, 6.503], [6.14, 9.698, 7.839], [0.122, 8.522, 5.658], [3.996, 3.203, 12.722], [4.744, 5.787, 8.501], [5.435, 4.437, 5.886], [9.903, 0.354, 8.756], [5.334, 5.788, 11.554], [5.652, 0.36, 5.56], [0.051, 3.935, 6.281], [6.133, 4.464, 12.061], [9.838, 3.474, 7.676], [6.279, 1.845, 12.45], [8.956, 8.503, 7.694], [1.73, 0.124, 10.134], [3.15, 10.251, 10.838], [6.205, 2.288, 9.098], [4.578, 7.365, 8.075], [5.369, 8.294, 5.807], [9.338, 4.465, 5.327], [6.541, 8.548, 11.798], [8.583, 6.984, 5.416], [2.973, 9.179, 6.548], [0.322, 2.253, 10.362], [1.333, 9.26, 6.505], [5.412, 1.902, 7.722], [5.166, 2.855, 10.233], [9.041, 8.372, 6.073], [2.944, 2.509, 15.646], [1.845, 1.586, 6.404], [10.489, 8.967, 12.53], [5.596, 4.886, 7.448], [5.369, 3.039, 11.846], [5.894, 9.993, 9.372], [3.397, 1.702, 5.994], [2.856, 8.827, 11.586], [3.217, 5.222, 8.187], [0.969, 8.95, 8.062], [6.674, 5.241, 5.187], [6.889, 7.286, 23.423], [2.225, 5.015, 14.16], [10.845, 5.548, 23.797], [1.648, 5.685, 19.763], [8.392, 9.131, 18.751], [9.713, 2.303, 20.001], [2.787, 9.044, 23.844], [5.592, 9.035, 23.793], [3.106, 3.788, 22.02], [10.886, 3.8, 21.833], [1.716, 8.521, 18.752], [1.9, 7.55, 13.951], [2.788, 5.538, 23.838], [8.362, 0.29, 22.032], [6.888, 0.287, 23.42], [8.034, 9.04, 23.85], [10.852, 3.964, 19.703], [10.892, 0.291, 21.836], [1.992, -0.039, 14.234], [10.838, 2.051, 23.787], [3.112, 0.289, 22.029], [7.253, 3.409, 18.447], [5.642, 7.281, 21.835], [8.364, 7.294, 22.039], [3.496, 9.081, 18.008], [7.048, 7.455, 18.138], [2.576, 0.409, 17.602], [5.635, 3.786, 21.827], [2.782, 2.043, 23.839], [5.829, 8.474, 15.67], [5.774, 0.195, 19.749], [9.66, 8.836, 20.267], [2.903, 6.529, 15.394], [10.894, 7.305, 21.844], [2.056, 3.406, 18.632], [8.358, 3.795, 22.027], [4.226, 5.538, 22.31], [8.029, 2.04, 23.838], [9.476, 5.544, 22.323], [1.638, 3.792, 23.416], [3.122, 5.251, 18.51], [5.641, 0.282, 21.832], [4.498, 7.11, 18.06], [5.591, 5.531, 23.789], [5.769, 7.293, 19.757], [8.129, 8.736, 12.252], [0.428, 7.375, 19.717], [8.364, 5.596, 18.345], [5.587, 2.039, 23.786], [2.104, 5.738, 16.937], [4.364, 9.043, 20.015], [1.644, 7.294, 23.427], [1.638, 0.292, 23.421], [10.85, 1.809, 16.833], [4.227, 9.039, 22.315], [8.034, 5.537, 23.848], [9.472, 2.044, 22.313], [9.701, 4.043, 18.043], [10.844, 9.052, 23.808], [4.222, 2.039, 22.309], [4.917, 2.017, 20.12], [4.677, 3.992, 18.037], [7.269, 5.464, 16.585], [3.01, 1.617, 13.828], [6.888, 8.963, 20.118], [6.884, 3.788, 23.415], [8.933, 1.893, 18.169], [9.48, 9.044, 22.327], [3.112, 7.291, 22.032], [5.782, 3.846, 19.736], [7.557, 0.677, 19.098], [9.633, 5.572, 20.167], [2.797, 8.39, 16.301], [5.281, -0.255, 17.76], [2.478, 4.562, 12.518], [7.354, 0.135, 14.185], [5.948, 6.979, 16.563], [6.552, -0.117, 16.24], [1.461, 2.691, 12.773], [7.241, 1.639, 16.503], [7.92, 9.517, 16.762], [9.749, 1.195, 12.624], [9.107, 10.228, 13.495], [2.056, 2.146, 17.194], [9.886, 9.893, 14.945], [0.746, 9.849, 16.701], [1.822, 9.024, 13.09], [9.593, 7.3, 18.175], [9.77, 0.009, 18.164], [6.947, 5.59, 19.806], [4.437, 5.508, 20.178], [4.773, 5.817, 15.641], [6.088, 3.59, 16.399], [9.594, 3.771, 12.084], [3.489, 0.798, 12.0]]}, "run_times": ["melt and quench of 2 cells with the learned potential PET-MAD, 64 runs (167 atoms): 2,162 to 5,588 s each on 4 vCPUs (AMD EPYC, Intel Xeon).", "r²SCAN relaxation in VASP, 128 runs (167 atoms): 905 to 18,581 s each on 16 vCPUs (AMD EPYC, Intel Xeon).", "HSE06 single point in VASP, 4 runs (167 atoms): 1,545 to 2,309 s each on 16 vCPUs (AMD EPYC)."]}